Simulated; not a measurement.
{"formula": "Pt2Ag6Au", "space_group": "C2/m", "property": "plasma frequency and Fermi velocity", "method": {"name": "r²SCAN", "program": "The DFT code and BoltzTraP2 26.3.1", "known_error": "In our tests on 28 metals, its plasma frequencies missed the measured ones by 13% in the median and were mostly too high, most of all in the magnets Fe and FeSn, at 1.7 and 2.6 times the measured."}, "notes": ["BoltzTraP2 interpolated the bands from 1009 irreducible k-points. The sums over the Fermi surface are at 300 K, without spin–orbit coupling. The plasma frequency is Drude's, unscreened. All electrons are taken to have one mean free path λ, which isn't calculated. Correlations that make electrons heavier are left out."], "values": {"plasma_frequency_eV": 6.06, "rms_fermi_velocity_1e5_m_per_s": 9.25, "resistivity_times_mean_free_path_1e-16_ohm_m2": 13.3, "lowest_plasma_frequency_eV": 5.65, "highest_plasma_frequency_eV": 6.31, "resistivity_times_mean_free_path_along_best_axis_1e-16_ohm_m2": 12.3, "resistivity_times_mean_free_path_along_worst_axis_1e-16_ohm_m2": 14.5}, "structure": {"cell": {"a": 9.136, "b": 4.065, "c": 8.613, "beta": 109.68}, "sites": [["Pt", "4i", 0.3359, 0, 0.7789], ["Ag", "4i", 0.0021, 0, 0.6673], ["Ag", "4i", 0.3303, 0, 0.4437], ["Ag", "4i", 0.332, 0, 0.1123], ["Au", "2a", 0, 0, 0]], "relaxed_in": "r²SCAN", "starting_structure": "a calculated one from the Alexandria database"}, "ground_state": {"method": "r²SCAN", "program": "dft", "energy_above_hull_meV_per_atom": 37, "magnetic_order": "none"}, "notes_on_the_results": {"notes": ["The plasma frequency is 6.31 eV at 5° from [101], 6.19 at 9° from [10−1] and 5.65 along b, with a root mean square of 6.06. On their own k-mesh, these sums have 0.27 states per eV and atom at the Fermi level.", "The resistivity times λ is 12.3 × 10⁻¹⁶ Ω m² at 6° from [101], 13.3 at 10° from [10−1] and 14.5 along b, with a harmonic mean of 13.3."]}, "run_times": {"this_property": ["r²SCAN single point with band energies, 5 runs (9 atoms, 300 k-points): from 8 s (bands at 148 k-points) to 24 s (bands at 320 k-points) on 16 vCPUs, summing to 90 s.", "BoltzTraP2, band interpolation and Boltzmann transport, 3 runs (9 atoms): from 9 s (4 bands, 148 irreducible k-points) to 11 s (5 bands, 1,009 irreducible k-points) on 4 vCPUs (AMD EPYC), summing to 29 s.", "Together these used 26 vCPU-minutes."]}}